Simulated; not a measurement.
{"formula": "Bi2Te3", "space_group": "Fmm2", "property": "Seebeck coefficient against doping and temperature", "of": {"carriers": "electrons"}, "method": {"name": "Boltzmann equation at a constant relaxation time, on r²SCAN's bands with spin–orbit coupling and without rVV10", "program": "The DFT code and BoltzTraP2 26.3.1", "known_error": "In our tests on six undoped semimetals at 300 K, it had the wrong sign in four, and missed the measured coefficients by 9 to 177 μV/K. In later tests with the DFT code on ScAs and WSi₂, whose bands overlap by over 1 eV, it had the right signs, and missed their small coefficients by up to 7 μV/K. In our tests on 18 doped crystals with gaps under 1 eV in r²SCAN, it missed 76 measured coefficients by 24 μV/K in the median, and nine in ten by under 100. Our checks add no k-points between the lines that a note describes, so a value can occasionally be off by several times what they show, above all where many bands cross near an edge, as in a supercell."}, "notes": ["The undoped values hang on the gap, and the coefficient above all on the assumption that electrons and holes have the same relaxation time.", "Each mass is that of one parabolic band with as many electrons and the same conductivity or Seebeck coefficient. Those are of the electrons alone, and count the undoped crystal's own among them.", "While one sign of carrier conducts, the coefficient depends on how the relaxation time changes with energy, and not on its length. The second set of values has scattering in proportion to the density of states, which in doped crystals missed measurements by more, nearly always falling short, and sometimes had the wrong sign.", "Doping only moves the Fermi level in the static crystal's bands, which is crude at 10²¹ per cm³. Phonon drag and polarons are left out, and whether the crystal can be so doped or so heated isn't calculated.", "The remaining notes are on the crystal's structure and ground state.", "The ground state's two gaps alone don't show whether spin–orbit coupling has inverted the bands.", "Without spin–orbit coupling, the gap in r²SCAN+rVV10 of a compound of Pb, Bi or Po can be far wider than the real one, as it is in PbTe and Bi₂Te₃.", "With spin–orbit coupling a gap in r²SCAN+rVV10 is usually too narrow, unless the bands are inverted, so it needn't be nearer the real one than the gap without."], "caution": "Some of these results are doubtful; see the notes after them.", "values": {"net_doping_per_cm3": [1e+18, 1e+19, 1e+20, 1e+21], "seebeck_coefficient_microvolt_per_K": {"300 K": [-215, -187, -52, null], "600 K": [-63, -113, -98, null], "900 K": [-38, -55, -114, null]}, "seebeck_coefficient_with_scattering_by_density_of_states_microvolt_per_K": {"300 K": [-256, -137, -32, null], "600 K": [-173, -162, -65, null], "900 K": [-137, -133, -85, null]}, "seebeck_coefficient_by_axis_microvolt_per_K": {"a": {"300 K": [-220, -183, -52, null], "600 K": [-91, -130, -97, null], "900 K": [-69, -83, -116, null]}, "b": {"300 K": [337, -128, -126, null], "600 K": [334, 274, -175, null], "900 K": [243, 219, -106, null]}, "c": {"300 K": [-262, -193, -49, null], "600 K": [-111, -144, -94, null], "900 K": [-73, -86, -112, null]}}, "conductivity_over_relaxation_time_1e18_per_ohm_m_s": {"300 K": [0.24, 1.2, 9.1, null], "600 K": [1.9, 2.2, 8.7, null], "900 K": [4.8, 5.0, 8.9, null]}, "conductivity_over_relaxation_time_by_axis_1e18_per_ohm_m_s": {"a": {"300 K": [0.38, 1.9, 14, null], "600 K": [2.8, 3.3, 13, null], "900 K": [6.9, 7.2, 13, null]}, "b": {"300 K": [0.031, 0.05, 0.58, null], "600 K": [0.49, 0.39, 0.82, null], "900 K": [1.6, 1.5, 1.4, null]}, "c": {"300 K": [0.32, 1.7, 13, null], "600 K": [2.4, 3.0, 12, null], "900 K": [6.1, 6.5, 12, null]}}, "undoped_seebeck_coefficient_microvolt_per_K": {"300 K": -118, "600 K": -56, "900 K": -36}, "undoped_seebeck_coefficient_with_scattering_by_density_of_states_microvolt_per_K": {"300 K": -270, "600 K": -174, "900 K": -137}, "undoped_seebeck_coefficient_by_axis_microvolt_per_K": {"a": {"300 K": -132, "600 K": -85, "900 K": -68}, "b": {"300 K": 440, "600 K": 339, "900 K": 245}, "c": {"300 K": -201, "600 K": -106, "900 K": -72}}, "undoped_conductivity_over_relaxation_time_1e18_per_ohm_m_s": {"300 K": 0.19, "600 K": 1.9, "900 K": 4.8}, "undoped_conductivity_over_relaxation_time_by_axis_1e18_per_ohm_m_s": {"a": {"300 K": 0.29, "600 K": 2.7, "900 K": 6.8}, "b": {"300 K": 0.041, "600 K": 0.5, "900 K": 1.6}, "c": {"300 K": 0.23, "600 K": 2.4, "900 K": 6.1}}, "undoped_carriers_of_each_sign_per_cm3": {"300 K": 1e+18, "600 K": 1.3e+19, "900 K": 3.9e+19}, "fermi_level_above_the_conduction_band_bottom_eV": {"300 K": [-0.03, 0.02, 0.16, null], "600 K": [-0.01, 0.01, 0.15, null], "900 K": [0.02, 0.03, 0.14, null]}, "conductivity_mass_in_electron_masses": {"300 K": [0.22, 0.23, 0.31, null], "600 K": [0.27, 0.28, 0.33, null], "900 K": [0.32, 0.33, 0.36, null]}, "seebeck_mass_in_electron_masses": {"300 K": [0.4, 0.41, 0.38, null], "600 K": [0.4, 0.4, 0.39, null], "900 K": [0.4, 0.4, 0.41, null]}, "highest_power_factor_over_relaxation_time_1e10_W_per_m_K2_s": {"300 K": 4.6, "600 K": 8.8, "900 K": 22}, "doping_at_that_power_factor_per_cm3": {"300 K": 2e+19, "600 K": 7e+19, "900 K": 8e+20}, "seebeck_coefficient_at_that_power_factor_microvolt_per_K": {"300 K": -146, "600 K": -118, "900 K": -76}, "with_a_coefficient_of_at_least_100_microvolt_per_K": {"highest_power_factor_over_relaxation_time_1e10_W_per_m_K2_s": {"900 K": 14}, "doping_at_that_power_factor_per_cm3": {"900 K": 2e+20}, "seebeck_coefficient_at_that_power_factor_microvolt_per_K": {"900 K": -100}}, "gap_of_these_bands_eV": 0.14}, "structure": {"cell": {"a": 4.393, "b": 21.723, "c": 7.517}, "sites": [["Bi", "8c", 0, 0.0962, 0], ["Te", "4a", 0, 0, 0.3337], ["Te", "8c", 0, 0.1754, 0.6642]], "relaxed_in": "r²SCAN+rVV10", "starting_structure": "a calculated one from the Alexandria database"}, "ground_state": {"method": "r²SCAN+rVV10", "program": "dft", "energy_above_hull_meV_per_atom": 16, "magnetic_order": "none"}, "notes_on_the_results": {"notes": ["The undoped crystal's own electrons and holes change the coefficient by 10 μV/K or more up to 10¹⁸ per cm³ at 300 K, up to 10¹⁹ at 600 K and up to 10²⁰ at 900 K, and the second set's often at heavier doping and lower temperature too. Those values hang on the gap, and on giving electrons and holes the same relaxation time. r²SCAN usually makes a gap too narrow. HSE06 gives these bands a gap of 0.17 eV.", "The bands have a gap of 0.14 eV, against a gap of 0.67 eV without spin–orbit coupling. A narrow gap or an overlap can change much with the method, and these results with it.", "Within 0.3 eV of their bottom, the conduction bands have minima at Γ (one valley).", "The sums count the calculated bands' states within 1.2 eV of the band edges, with BoltzTraP2's limit on the Fermi function's argument (fd._FD_XMAX) set to 60. For the second set, our script finds the mean squared velocity at each energy in bins of 0.005 meV, on up to eight randomly shifted k-meshes.", "BoltzTraP2 interpolated the bands from 1,500 k-points that symmetry leaves distinct, and misses further points near the edges by about 2 meV. The crystal's lattice planes lie up to 10.9 Å apart, so each k-point near a band edge was put on a line of 12 across the zone, at right angles to those planes. As a check, the sums were repeated with lines of half as many, and with a Fourier series that is smoother from one line to the next, and on a coarser mesh of the interpolated bands, each time with other random shifts. That changes the given tables of Seebeck coefficients and conductivities by 2% or less, with a coefficient's size taken as at least 86 μV/K and at most 500.", "A null Seebeck coefficient at one doping is where the Fermi level would lie over 0.5 eV beyond the gap, which wasn't calculated.", "The values without an axis are for grains of all orientations side by side. It can conduct under 5% as well along b as it does at best, so the coefficient there is of little use, and a few carriers of the other sign can set it.", "The highest power factor is sought among the dopings of 10¹⁷ to 10²¹ per cm³ that give the coefficient the carriers' own sign, and leave the Fermi level within 0.5 eV of the gap. At 900 K it is still rising at one of those limits. At 900 K its coefficient is under 100 μV/K in size, so the carriers' own conduction of heat would leave a poor thermoelectric.", "The remaining notes are on the crystal's structure and ground state.", "The crystal's relaxation moved far from the starting structure.", "The crystal's relaxation began in space group C2 with 5 atoms in the primitive cell, and ended within 0.03 Å of the higher symmetry of space group Fmm2.", "The crystal lies 16 meV per atom above another structure of this formula, a measured one (COD 9012064) in space group R-3m."]}, "run_times": {"this_property": ["r²SCAN single point, 2 runs (5 atoms): 8 s (54 k-points) and 19 s (243 k-points) on 4 vCPUs (AMD EPYC).", "r²SCAN single point with band energies (5 atoms, 147 k-points, bands at 220 k-points): 15 s on 16 vCPUs (AMD EPYC).", "r²SCAN single point with band energies (5 atoms, 147 k-points, bands at 5 k-points): 10 s on 4 vCPUs (AMD EPYC).", "r²SCAN+SOC single point with band energies, 3 runs (5 atoms, 147 k-points): from 18 s (bands at 70 k-points) to 60 s (bands at 277 k-points) on 16 vCPUs, summing to 1.9 min.", "r²SCAN+SOC single point with band energies, 4 runs (5 atoms, 147 k-points): from 3.1 min to 5.9 min (both of those: bands at 231 k-points) on 4 vCPUs (Intel Xeon), summing to 18 min.", "BoltzTraP2, band interpolation and Boltzmann transport, 4 runs (5 atoms, 14 bands): from 32 s (1,152 irreducible k-points) to 71 s (1,500 irreducible k-points) on 4 vCPUs (AMD EPYC), summing to 3.0 min.", "BoltzTraP2, band interpolation and search for valleys (5 atoms, 14 bands, 581 irreducible k-points): 6 s on 4 vCPUs (AMD EPYC).", "Together these used 2.0 vCPU-hours."]}}